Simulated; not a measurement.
{"formula": "VO(SO4)·5H2O", "space_group": "Pmn2_1", "property": "magnetic ground state among collinear orders", "method": {"name": "r²SCAN+U+rVV10 (U = 1 eV on V)", "program": "dft", "known_error": "On oxides and halides with a U in our tests, it told rightly whether a magnet has a net moment or is an antiferromagnet in 158 of 184, missed measured ordered moments by 0.3 μB on average, and gave an order to 10 of 11 that really have none. Its competing phases and elements may have used any of our builds. Put on one zero, their energies agreed within 0.13 meV per atom in nine of ten, but about one magnetic run in fifty ended in another state."}, "notes": ["The moments are spins alone, and a site's is that within a sphere whose radius is about 0.4 of its atom's shortest bond.", "A label such as O1 counts that element's sites, in the structure's order.", "This is the lowest state found from eight collinear starts.", "A U can give moments to a compound with one d electron that really has none, as it does the metal SrVO₃, and VO₂, whose ions really pair."], "caution": "Some of these results are doubtful; see the notes after them.", "values": {"magnetic_order": "ferromagnetic", "kind_of_order_is_decided_in_this_method": false, "net_moment_μB_per_formula_unit": 1.0, "magnetisation_T": 0.059, "site_moments_μB": {"V": 0.73, "O1": -0.13}}, "structure": {"cell": {"a": 7.227, "b": 9.188, "c": 5.984}, "sites": [["V", "2a", 0, 0.2135, -0.0122], ["H", "4b", 0.1084, 0.3193, 0.4061], ["H", "4b", 0.1562, 0.989, 0.1863], ["H", "4b", 0.1783, 0.4658, 0.989], ["H", "4b", 0.19, 0.8821, 0.6889], ["H", "4b", 0.2378, 0.6396, 0.3048], ["S", "2a", 0, 0.741, 0.0248], ["O", "2a", 0, 0.1628, 0.7338], ["O", "2a", 0, 0.3332, 0.3114], ["O", "2a", 0, 0.8193, 0.8099], ["O", "2a", 0, 0.8418, 0.2163], ["O", "4b", 0.1676, 0.6466, 0.0387], ["O", "4b", 0.1935, 0.0824, 0.1209], ["O", "4b", 0.2058, 0.3631, 0.9552]], "relaxed_in": "r²SCAN+U+rVV10 (U = 1 eV on V)", "starting_structure": "a calculated one from the Materials Project"}, "ground_state": {"method": "r²SCAN+U+rVV10", "program": "dft", "energy_above_hull_meV_per_atom": 1}, "notes_on_the_results": {"notes": ["The lowest orders that were compared lie within 1 meV per magnetic atom of each other, so in this method the crystal would order only below about 10 K, if at all, unless other pairs of spins couple more strongly.", "The magnetic order is undecided, since the lowest states are too close to rank with confidence. One of them has opposed spins and no net moment, and the values are for another.", "The electrons with a U may settle in several states, and this is the lowest that a search found in this cell."]}}